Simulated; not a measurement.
{"formula": "Ge2TeSe", "space_group": "R3m", "property": "point defect", "of": {"defect": "Se on Te's site"}, "method": {"name": "r²SCAN+rVV10 supercell at one k-point, searched from several starting structures in PBEsol, corrected for its size, and set against HSE06's band edges", "program": "VASP 6.6.1, with our DFT code for the band edges and the permittivity, and pydefect 0.10.1 for the correction", "known_error": "This sort of defect wasn't checked systematically, but donors' levels deeper than 0.1 eV were 0.4 eV from measured ones on average, and anion vacancies' 0.6 eV; formation energies were 0.5 eV off for Schottky and Frenkel pairs, nearly all in halides, and a like calculation of neutral oxygen vacancies was 0.8 eV off."}, "notes": ["Charges from +2 to −2 were calculated, in a supercell of 48 atoms whose images lie 11.4 Å apart. There, at one mean-value k-point, away from Γ, VASP relaxed 16 defect structures with PBEsol, and then, with r²SCAN+rVV10, the best at each charge that the defect held. A relaxation stops, often at its first step in the second functional, once it is predicted to gain under 4 meV more in the first or 8 meV in the second, and that gain is counted. One that runs out of steps may have up to 50 meV left. The size correction (after Kumagai and Oba) uses a static permittivity of 16 to 26 by axis.", "An electron that might trap itself beside it wasn't sought. Only the nearest neighbours are listed, so longer bonds may be left out.", "The remaining notes are on the crystal's structure and ground state.", "With spin–orbit coupling a gap in r²SCAN+rVV10 is usually too narrow, so it needn't be nearer the real one than the gap without."], "caution": "Some of these results are doubtful; see the notes after them.", "structure": {"cell": {"a": 3.941, "c": 23.933}, "sites": [["Ge", "3a", 0, 0, 0], ["Ge", "3a", 0, 0, 0.17], ["Te", "3a", 0, 0, 0.5681], ["Se", "3a", 0, 0, 0.3864]], "relaxed_in": "r²SCAN+rVV10", "starting_structure": "a calculated one from the Alexandria database"}, "values": {"host_band_gap_eV": 0.45, "stable_charges": [0, -2], "transition_levels": [{"charges": "0/-2", "above_valence_band_eV": 0.27, "below_conduction_band_eV": 0.18}], "formation_energy_with_fermi_level_at_valence_band_top_eV": {"0": 0.07, "-2": 0.62}, "formation_energy_with_fermi_level_in_mid_gap_eV": 0.07, "growth_for_these_energies": {"favours_the_defect": "most", "chemical_potentials_from_elements_at_0_K_eV": {"Se": -0.42, "Te": -0.07}, "in_equilibrium_with": ["the phases into which the crystal would decompose, in its place", "solid GeSe from Alexandria", "solid GeTe from Alexandria"]}}, "ground_state": {"method": "r²SCAN+rVV10", "program": "our DFT code", "energy_above_hull_meV_per_atom": 85, "magnetic_order": "none"}, "notes_on_the_results": {"notes": ["Aligned by the mean electrostatic potential, HSE06's valence-band top lies 0.04 eV below r²SCAN+rVV10's, and its conduction-band bottom 0.15 eV above r²SCAN+rVV10's, whose gap is 0.26 eV with the supercell's settings. These values leave out spin–orbit coupling, which narrows the ground state's gap by 0.14 eV. Unless it is said below, a deep level stays put while those edges move, so its depth changes by that edge's shift.", "The level (0/−2) takes more than one electron at once (negative U), and there the charge −1 lies at most 0.18 eV higher (as 0 with a free electron).", "At a charge of 0, it has 6 Ge at 2.58 to 3.39 Å, where Te had 6 Ge at 2.75 to 3.28 Å. At a charge of −2, it has 5 Ge at 2.51 to 3.30 Å, where Te had 6 Ge at 2.75 to 3.28 Å (of which 1 Ge is now 3.49 Å away), and one Ge atom has moved 0.9 Å off its site.", "These energies put the crystal 85 meV per atom above its competing phases of other formulas, so it is taken as level with them, which narrows the chemical potentials' range or fixes them.", "That near the conduction-band bottom, and at so high a charge, (0/−2) may not lie in the gap at all, given the error of the correction for the cell's size.", "With the Fermi level less than 0.15 eV below the conduction-band bottom its energy is below zero, so it would form until it had pushed the Fermi level back. No growth is in equilibrium with so unstable a crystal. Its own atoms' chemical potentials are on average 0.09 eV higher than those that are used, and one element's may be many times that, which would shift the formation energies, but not the levels.", "The remaining notes are on the crystal's structure and ground state.", "Another structure of this formula, one from the Materials Project in space group R-3m, whose strongest bonds, judged by their lengths, form a three-dimensional network, lies 11 meV per atom below the crystal.", "In r²SCAN+rVV10, a gap as narrow as this crystal's is often half the real one, or less."]}, "run_times": {"this_property": ["Our DFT code, r²SCAN single point, 2 runs (4 atoms): 5 s (100 k-points) and 7 s (432 k-points) on 4 vCPUs (AMD EPYC).", "Our DFT code, r²SCAN single point with band energies, 6 runs (4 atoms, 256 k-points): from 6 s (bands at 23 k-points) to 10 s (bands at 152 k-points) on 4 vCPUs (AMD EPYC), summing to 45 s.", "Our DFT code, HSE06 single point with band energies (4 atoms, 196 k-points, bands at 6 k-points): 80 s on 16 vCPUs (AMD EPYC).", "Our DFT code, r²SCAN DFPT Γ-point phonons, permittivity and Born charges with their ground state (4 atoms, 256 k-points, 864-point k-mesh for the density and further k-points of its own for the field's response): 37 s on 16 vCPUs (AMD EPYC).", "pydefect, finite-size charge corrections, 14 runs: 2 to 3 s each on 4 vCPUs (AMD EPYC), summing to 33 s.", "Its runs, timed or not, include those on the perfect crystal, and any on an element, but not those behind its hull of competing phases."]}}